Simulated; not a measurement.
{"formula": "Na5FeF8", "space_group": "Cmmm", "property": "band gap", "method": {"name": "HSE06, without phonons or spin–orbit coupling", "program": "dft", "known_error": "In our tests on 44 magnetic insulators of 3d metals, HSE06 missed the measured gap, mostly an edge of absorption, by 0.7 eV on average, and was usually too wide."}, "notes": ["The least direct gap is taken within one spin.", "Excitations within a partly filled d shell can absorb light far below this gap.", "Coordinates of k are in the reciprocal axes of the conventional cell.", "The remaining notes are on the crystal's structure and ground state.", "r²SCAN+U can choose the wrong magnetic order, or give one to a crystal that really has none."], "caution": "The crystal's structure or ground state is in some doubt; see the notes after the results.", "structure": {"cell": {"a": 6.497, "b": 9.233, "c": 6.544}, "sites": [["Na", "2a", 0, 0, 0], ["Na", "8m", 0.25, 0.25, 0.2403], ["Fe", "2d", 0, 0, 0.5], ["F", "4i", 0, 0.2364, 0], ["F", "4j", 0, 0.2129, 0.5], ["F", "8o", 0.2048, 0, 0.2856]], "relaxed_in": "r²SCAN+U (U = 2.5 eV on Fe)", "starting_structure": "a calculated one, made by putting other elements into a structure from the Materials Project or the Crystallography Open Database and relaxing it with the learned potential PET-OMat"}, "values": {"band_gap_eV": 5.13, "gap_type": "between opposite spins", "valence_top_at": "Γ", "conduction_bottom_at": "zone-boundary point k = (0, 1, 0.5)", "least_direct_gap_eV": 5.86, "least_direct_gap_at": "zone-boundary point k = (0, 0, 0.5)", "sizes_of_the_largest_moments_within_atomic_spheres_μB": {"Fe": 4.11}}, "ground_state": {"method": "r²SCAN+U", "program": "dft", "energy_above_hull_meV_per_atom": 39, "band_gap_eV": 3.79, "magnetic_order": "ferromagnetic", "kind_of_order_is_decided_in_this_method": false}, "notes_on_the_results": {"notes": ["The valence top is in the majority spin, and the conduction bottom in the other.", "The remaining notes are on the crystal's structure and ground state.", "The magnetic order is undecided, since the lowest states are too close to rank with confidence.", "The gap depends on the order: in r²SCAN+U and on the same k-points, another state, with opposed spins and no net moment, has a gap that is 0.05 eV wider."]}, "run_times": {"this_property": ["HSE06 single point with band energies (14 atoms, 36 k-points, bands at 4 k-points, spin-polarised): 28 s on 16 vCPUs (Intel Xeon)."]}}